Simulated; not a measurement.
{"formula": "W3Mo5", "space_group": "Pmm2", "property": "optical response and colour of a metal", "method": {"name": "r²SCAN", "program": "dft", "known_error": "In our tests on 21 metals, its reflectance near 633 nm missed the measured one by 4 percentage points in the median, but by 19 to 28 in copper, TiN and AuAl₂, and in an earlier test by 38 in VN."}, "notes": ["The spectrum is that of independent particles, without local fields or spin–orbit coupling. The free electrons' damping isn't calculated, but taken as 0.1 eV. The transitions between bands are smeared by 0.1 eV, and their lifetimes, which would smooth peaks and dips, are left out.", "A reflectance is a flat surface's at normal incidence, and the colour is that of its mirror reflection in daylight. They and ε are means over polarisations. The film is free-standing and has that mean ε, and the sunlight is AM1.5G. The sphere is far smaller than the wavelength, and a value for a range is a mean over photon energy.", "The lowest plasmon is taken as the first energy at which ε₁ rises through zero with an ε₂ under 2, or under 5 if that zero is sharp. The strongest peak of energy loss can lie far higher. Over 8 eV ε₁ often grazes zero, so the plasmon can be many eV wide, and another zero could have counted. Its energy hasn't been tested against measurement."], "structure": {"cell": {"a": 3.158, "b": 4.467, "c": 8.929}, "sites": [["W", "1a", 0, 0, 0], ["W", "1b", 0, 0.5, 0.2506], ["W", "1c", 0.5, 0, 0.2508], ["Mo", "1a", 0, 0, 0.5008], ["Mo", "1b", 0, 0.5, 0.7502], ["Mo", "1c", 0.5, 0, 0.7504], ["Mo", "1d", 0.5, 0.5, 0.0002], ["Mo", "1d", 0.5, 0.5, 0.5009]], "relaxed_in": "r²SCAN", "starting_structure": "a calculated one from the Alexandria database"}, "values": {"unscreened_plasma_energy_of_free_electrons_eV": 7.75, "least_unscreened_plasma_energy_over_polarisations_eV": 7.69, "polarisation_of_plasmon_and_onset": "none, as they are those of the mean ε", "lowest_plasmon_eV": 10.96, "interband_onset_eV": null, "reflectance_percent": {"450 nm": 59, "550 nm": 58, "633 nm": 58, "650 nm": 58}, "permittivity_at_633_nm": {"ε1": 4.2, "ε2": 30}, "interband_ε2": {"0.5 eV": 22, "0.75 eV": 24, "1 eV": 21, "1.25 eV": 19, "1.5 eV": 21, "2 eV": 29, "3 eV": 24, "5 eV": 25}, "colour_CIELAB": {"L*": 80, "a*": 1, "b*": 0, "C*": 1}, "sunlight_absorbed_by_an_opaque_piece_percent": 35, "daylight_through_a_10_nm_film_percent": 15, "width_of_hyperbolic_range_eV": 0.0, "absorption_of_a_small_sphere_in_water_um2_per_um3": {"400 to 700 nm": 9.2, "700 to 1350 nm": 4.9}, "mean_interband_ε2_from_800_to_2500_nm": 21}, "ground_state": {"method": "r²SCAN", "program": "dft", "energy_above_hull_meV_per_atom": 7, "magnetic_order": "none"}, "notes_on_the_results": {"notes": ["The free electrons' plasma energy is 7.75 eV (7.8 along a, 7.7 along b and 7.7 along c). The mean ε₁ first rises through zero at 1.50 eV, but with an ε₂ of 22 that is too damped to count as a plasmon. The lowest zero that is sharp, or has little loss, is the plasmon at 10.96 eV.", "Up to 8 eV, the mean ε₂ of the transitions between bands has local peaks of 29 at 2.0 eV and 26 at 4.8 eV. It is already over 1 at 0.3 eV, the lowest energy that is looked at, so no onset is given. A clear window, in which it stays under 1 just above the plasmon, is looked for only where the plasmon lies under 5 eV.", "Between 0.5 and 5 eV, a small sphere of it in water absorbs with its most prominent peak at 1.44 eV, where its cross-section for each volume is 7.2 μm² per μm³ and ε is −2.6 + 21i for the polarisation that absorbs most. By 5 eV that cross-section has risen further, to 21. The sphere's plasmon needs ε₁ near −3.5 and a small ε₂.", "From 2.94 eV to 3.53 eV, ε₁ is negative for one polarisation and positive for another, and that is the widest of several such stretches. But to count as hyperbolic it has to be larger in size than ε₂ in both, and no such range is 0.05 eV wide. Within that stretch it comes nearest at 3.04 eV, where ε is −0.77 + 24i along a, −0.97 + 24i along b and 0.61 + 23i along c."]}, "run_times": {"this_property": ["r²SCAN single point with independent-particle optics (8 atoms, 448 k-points, 224-point k-mesh for the optics, 139 bands, k·p interpolation between the k-points): 3.6 min on 4 vCPUs (AMD EPYC)."]}}